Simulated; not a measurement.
{"formula": "Ni4Sn", "space_group": "Imma", "property": "orbital make-up of the electronic states", "method": {"name": "r²SCAN, with Löwdin's projections of the states", "program": "our DFT code", "known_error": "In our tests on 61 crystals, our DFT code and VASP agreed within 0.05 eV on a centre and 1 point on a share nine times in ten, but another choice of orbitals often changes a share by 10 to 60% of itself, and typically moves a centre by 0.1 eV, or by 0.3 for an early metal's d and 0.7 for a metal's p."}, "notes": ["Our DFT code projects the states on free atoms' orbitals, made orthogonal by Löwdin's method, and our own script averages over energy, so counts and shares are approximate.", "A shell's centre is the mean energy of the middle 80% of its filled states, over all its element's atoms, and its marks are the means around their 10% and 90% points. Its count includes its share of the bonds, so a formally empty shell has one too.", "Energies are from the Fermi level, and states are counted down to −12 eV, or −17 for Sn 5s and Sn 5p. A shell may have gaps between its marks, so its centre is a mean and needn't be a level. Weight in a distant band can pull a mark far out, and the centre too.", "Densities of states are of both spins, and are converged to about 5%, except beside narrow peaks and in dips. Those at the Fermi level are averaged over about 0.1 eV, so beside a steep edge they take in its tail.", "The rest of the states lies in shells that aren't named, such as most elements' outer s, or in no orbital, as between the atoms. Most metals' empty p shells aren't projected on, so their neighbours' counts and shares take in part of that weight.", "These states are calculated without spin–orbit coupling, which would split Sn 5p."], "caution": "The crystal's structure or ground state is in some doubt; see the notes after the results.", "values": {"filled_shells": {"Ni 3d": {"electrons_per_atom": 8.9, "centre_eV": -2.0, "lower_mark_eV": -3.8, "upper_mark_eV": -0.7}, "Sn 5s": {"electrons_per_atom": 1.5, "centre_eV": -8.68, "lower_mark_eV": -10.7, "upper_mark_eV": -3.6}, "Sn 5p": {"electrons_per_atom": 3.1, "centre_eV": -4.54, "lower_mark_eV": -7.1, "upper_mark_eV": -1.8}}, "states_at_the_fermi_level_per_eV_per_atom": 0.85, "mean_states_per_eV_per_atom_in_ranges_from_the_fermi_level": {"−1.5 to 0 eV": 2.02, "−0.3 to 0 eV": 0.74, "0 to 0.3 eV": 0.82, "0 to 1.5 eV": 0.51}, "shares_at_the_fermi_level_percent": {"Ni 3d": 86, "Sn 5p": 6, "Sn 5s": 1, "the rest": 7}, "states_at_the_fermi_level_per_eV_per_atom_of_its_element": {"Ni 3d": 0.92, "Sn 5s": 0.047, "Sn 5p": 0.26}}, "structure": {"cell": {"a": 3.919, "b": 5.137, "c": 12.207}, "sites": [["Ni", "4a", 0, 0, 0], ["Ni", "4e", 0, 0.25, 0.3909], ["Ni", "8h", 0, 0.0206, 0.1976], ["Sn", "4e", 0, 0.25, 0.6079]], "relaxed_in": "r²SCAN", "starting_structure": "a calculated one from the Alexandria database"}, "ground_state": {"method": "r²SCAN", "program": "our DFT code", "energy_above_hull_meV_per_atom": 73, "magnetic_order": "ferromagnetic"}, "notes_on_the_results": {"notes": ["Within 1.5 eV of the Fermi level the density of states, per eV and atom and averaged over about 0.1 eV, is highest (3.22) at −1.10 eV. It stays above half of that from −2.93 to −0.63 eV, which reaches beyond those 1.5 eV. Within 1.5 eV of the Fermi level it is lowest (0.28) at the upper end of that range.", "The remaining notes are on the crystal's structure and ground state.", "DFT often gives a metal weak moments that the real one lacks, so this one's may not be real."]}, "run_times": {"this_property": ["Our DFT code, r²SCAN single point with density of states (10 atoms, 10×10×10 k-mesh, 18×18×18 k-mesh for the density of states, spin-polarised): 89 s on 16 vCPUs (AMD EPYC)."]}}